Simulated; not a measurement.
{"formula": "Cs2MnV2O6Br2", "space_group": "Cmm2", "property": "magnetic ordering temperature, exchange couplings and magnons", "method": {"name": "r²SCAN+U (U = 1.7 eV on Mn and 1 eV on V) fit to collinear orders' energies, with a classical Monte Carlo", "program": "The DFT code and UppASD 6.0.2", "known_error": "On oxides and fluorides with a U it was mostly too low, and came within a quarter of the measured ordering temperature for 7 of 9 in our first test but only 1 of 11 in a second, where it gave 0.1 to 2 times the measured one, and it was far too high for a ferromagnetic iodide."}, "notes": ["The couplings are from the energies of collinear orders, with the relaxed crystal held. 10 runs were made, in cells of up to 26 atoms. The k-meshes have 16 to 24 points.", "The Curie–Weiss temperature is much rougher than an ordering temperature, and can have the wrong sign where couplings compete.", "A coupling's neighbours are the number of such pairs that an atom of its first site has, on average.", "With the same couplings, quantum spins S would have mean-field and Curie–Weiss temperatures (S + 1)/S times as large as these classical ones.", "With a U the couplings and magnons may still be too strong. Classical spins order too low, which can hide that in the temperature.", "The remaining notes are on the crystal's structure and ground state.", "In our tests on oxides of divalent Mn or Ni, the gap in r²SCAN with a U was mostly too narrow, by up to 1.8 eV.", "r²SCAN+U can choose the wrong magnetic order, or give one to a crystal that really has none."], "caution": "Some of these results are doubtful; see the notes after them.", "values": {"neel_temperature_K": 32, "mean_field_temperature_K": 80, "curie_weiss_temperature_K": -84, "model_keeps_the_order": true, "magnon_bandwidth_meV": 8.3, "fastest_magnon_speed_km_per_s": 5.4, "mean_spins_with_what_they_induce_μB": {"Mn": 5.0}, "chief_couplings": [{"pair": "Mn–Mn", "distance_Å": 5.67, "neighbours": 2, "spins": "opposed", "J_meV": -6.06}, {"pair": "Mn–Mn", "distance_Å": 5.72, "neighbours": 2, "spins": "opposed", "J_meV": -4.56}, {"pair": "Mn–Mn", "distance_Å": 8.06, "neighbours": 4, "spins": "parallel", "J_meV": -0.16}, {"pair": "Mn–Mn", "distance_Å": 9.37, "neighbours": 4, "spins": "half opposed", "J_meV": 0.02}]}, "structure": {"cell": {"a": 5.671, "b": 17.862, "c": 5.724}, "sites": [["Cs", "4e", 0, 0.3656, 0], ["Mn", "2a", 0, 0, 0.467], ["V", "4e", 0, 0.1999, 0.4943], ["O", "4c", 0.25, 0.25, 0.3833], ["O", "4e", 0, 0.1117, 0.3972], ["O", "4e", 0, 0.2018, 0.7769], ["Br", "2a", 0, 0, 0.9275], ["Br", "2b", 0, 0.5, 0.4745]], "relaxed_in": "r²SCAN+U (U = 1.7 eV on Mn and 1 eV on V)", "starting_structure": "a calculated one from the Materials Project"}, "ground_state": {"method": "r²SCAN+U", "program": "dft", "energy_above_hull_meV_per_atom": 11, "magnetic_order": "antiferromagnetic"}, "notes_on_the_results": {"notes": ["They are fitted to E = −Σ J e·e over pairs of unit vectors, so a positive J favours parallel spins. There are 4 couplings, out to 9.4 Å, which take in those of longer bonds. The fit misses the energies by 0.00 meV per spin, where those energies span 21 meV per spin.", "All of one atom's couplings add up to: Mn +20.6 meV. In such a sum each counts as positive where it favours this order. In the model, parallel spins lie 21 meV per spin above this order, with the structure held.", "In the model this order is stable against every small turn, so no spiral, canting or other order lies lower.", "In one direction its order has next to no stiffness, since its layers or chains are hardly coupled or since couplings cancel, and a lone layer or chain of such spins never quite orders. So the Monte Carlo's figure is only an estimate: the temperature at which the order spreads across the finite sample that was simulated, or across one of its layers. Whether and where the real crystal orders would depend on its anisotropy and on quantum fluctuations, which are left out.", "The magnons are from linear spin-wave theory without anisotropy. The long waves' speed in the slowest direction couldn't be settled."]}, "run_times": {"this_property": ["r²SCAN+U single point, 4 runs (26 atoms, spin-polarised): from 15 s (18 k-points) to 27 s (24 k-points) on 16 vCPUs (AMD EPYC), summing to 81 s.", "r²SCAN+U single point, 6 runs (26 atoms, spin-polarised): from 36 s to 60 s (both of those: 16 k-points) on 4 vCPUs (AMD EPYC), summing to 4.9 min.", "UppASD, classical Heisenberg Monte Carlo temperature scan with the model's ground state and spin waves (2 spins and 12 couplings per cell, supercells of some thousands of spins): 35 s on 16 vCPUs (AMD EPYC).", "Together these used 50 vCPU-minutes."]}}